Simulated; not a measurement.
{"property": "capture of carriers at a defect's level", "host": "hexagonal La₂O₃", "formula": "La2O3", "space_group": "P-3m1", "defect": "Cr on a site of La", "symbol": "Cr_La", "level": "(-1/-2)", "method": "Every value is calculated by DFT, and not measured, in our plane-wave PAW DFT code. Each is under its method's name: the screened hybrid HSE06; DD-r²SCAN, which is r²SCAN with a share of 1/ε∞ = 0.225 of unscreened exact exchange; the middle-range hybrid HISS; or plain r²SCAN, whose gap is too narrow. The cell has 120 sites, on r²SCAN's lattice, with one mean-value k-point and smooth cutoffs centred on 510 eV (HSE06 and HISS) and 540 eV (DD-r²SCAN and r²SCAN). Each charge's start came from a search of many sites, shapes and spins in r²SCAN and HSE06. HSE06 relaxed those starts. To find two states that a downhill path joins, one charge's structure is then given the other charge and relaxed. Each method relaxed both states at those spins, and followed each along the line through the minima, with closed shells kept unpolarised. Lower electronic states were searched for at both minima's structures, and not at the other points. The points take a looser SCF tolerance than the default, which moved a test's energy by under 0.2 meV. Where the carrier leaves its orbital on the defect, the difference of the two curves is extended as a straight line. Levels have Kumagai and Oba's correction (Phys. Rev. B 89, 195205), and count from that method's own band edges. The ions beyond the cell are added, as a second vibration that a point charge displaces, to the relaxation energies, Huang–Rhys factors, light, barriers and cross-sections. Cross-sections follow Alkauskas, Yan and Van de Walle (Phys. Rev. B 90, 075202), on each method's anharmonic curves. All take HSE06's electron–phonon coupling with the bands within 26 meV of the edge, uncorrected for the cell's charge, and a point charge's Sommerfeld factor at HSE06's harmonic mean mass. That analysis is by our own code. There is no spin–orbit coupling, dispersion term, vibrational entropy or narrowing of the gap by vibrations.", "lab_check": {"result": "This kind missed most of the marks that were set before it was compared with measurements. Only its levels passed. The figures are HSE06's, mostly for Si, Ge and GaN, and no gate oxide or silicon nitride was checked.", "levels": "Passed in HSE06 and DD-r²SCAN, and missed in the other two. 55 of 57 were found, and missed by 0.13 eV on average (10% of the gap), and by up to 0.67. DD-r²SCAN's missed by 0.13, HISS's by 0.18 and r²SCAN's by 0.28. Differences within a host missed by 0.14 eV, which is 90% of their mean size, though those over 0.2 eV had the right sign in 93% of pairs. The only three in oxides (Ga₂O₃ and ZnO) were all about 0.4 eV too shallow (34 to 71% of their depth). HSE06's gaps of GaN and AlN are 8% too narrow, and the other hybrids' 5 to 16% too wide. Oxides' gaps may be further off.", "relaxation_energies": "Missed. 20 were too large by 0.17 eV on average (53% of the measured mean), as an offset and not a factor, and the other hybrids' were larger still. In GaN about 0.07 eV of that comes from how the measured ones are defined. Changes within a host were good to 28%, and those over 0.1 eV had the right sign in 96% of pairs. Ten phonon energies were 37% too low, largely as they leave out the ions beyond the cell.", "light": "Missed. All 16 energies were too low, by 0.45 eV on average (17%; DD-r²SCAN's missed by 12% and HISS's by 11%) and by up to 1.3 in ZnO, though changes over 0.2 eV within a host all had the right sign. Ten widths in GaN were within 11% on average, but their order was unreliable.", "cross_sections": "Missed badly. 30 of 44 got a value. The 16 that release under three times their relaxation energy were off by a median factor of 10, and by up to 10⁵. The other 14 were off by a median factor of about 6,000, and by up to 10¹⁰ or more, nearly all too low, as were all 7 at attractive centres.", "barriers": "Missed. The cross-sections' own had a value for only 11, which missed by 0.02 eV on average, or as much as their size. Of the 16 classical barriers on the curves, 8 were under 0.1 eV, and the rest were 0.12 to 2.3 eV. So a high barrier or a small cross-section here doesn't show that the real capture is slow."}, "known_error": "A random sample, of 69 levels of 25 defects, was repeated in HSE06 in a cell about twice as large, at one k-point. In gaps over 2 eV the levels moved by 0.3% of the gap on average, the relaxation energies by 1.5% of their mean and the barriers by 5% of theirs. In narrower gaps those were 1.3%, 7% and 27%, the last mostly in a few cases. Cross-sections typically moved under twofold, but at worst by over 10⁵ (in Ge). By the later, fuller set of those repeats, about one in nine distances between the minima, and one in seven Huang–Rhys factors, moved by 10% or more. Searching 26 crossings in all coordinates changed their barriers by about 20% of their mean, and lowered 5 by over 0.1 eV. In a small cell, VASP's HSE06 repeated 172 sums of the two relaxation energies to 0.3% of their mean in the wider gaps, and to 0.5% in the narrower. In one more it ended in another electronic state, and was 55% higher. A barrier that rests on an extended curve is rough. Searching 47 defects again, with three times the random moves, found a state that was over 0.1 eV lower at 5 of their 154 stable charges (3%), all in oxides.", "definitions": "Q is the mass-weighted distance along the straight line from the higher charge's minimum (x = 0) to the lower's (x = 1). A charge's relaxation energy is its energy at the other's structure above its own minimum. Its phonon energy is from the cell's curvature along Q about that minimum, and its Huang–Rhys factor counts the phonons in its relaxation. A barrier on the curves is the least classical energy at which the two states meet, with the carrier at its band's edge. Tunnelling or a crossing off the line can make a real activation energy far lower, and a repulsive centre's field adds to it. Marcus's is (released − λ)²/4λ, for the mean relaxation energy λ, where the two are within twofold. A capture is inverted if it releases more than the final charge's relaxation energy. Light's energies are vertical ones, between the level and that band's edge. They're given where they lie in the gap and both charges keep the carrier on the defect, and don't show that it glows. A width is at half height, for a Gaussian. It takes one vibration along the line for all those in the cell, and so is narrower than they would give wherever soft and stiff ones both take part. A cross-section is for direct capture by many phonons alone, into one final structure, and is the coefficient over √(3kT/m), with the density-of-states mass. It leaves out capture through excited or hydrogen-like states, other vibrations, Auger capture and light, so a real one can be far larger. The carrier is taken to be in its band, though many oxides trap holes by themselves. A host's atom between the sites, with an empty site beside it, has sometimes just swung aside by about 1 Å, with its bonds whole. A small v is a vacancy.", "notes_with_values_in_HSE06_unless_they_name_another_method": ["In this host HSE06 traps a hole with no defect, about 0.29 eV from its band's edge. So a defect binds one only by as much as its level is deeper than that.", "Some of these results are doubtful; see the notes after them."], "band_gap_eV": {"HSE06": 5.24, "DD-r²SCAN": 6.03, "HISS": 5.89, "r²SCAN": 4.23}, "level_above_valence_band_eV": {"HSE06": 4.28, "DD-r²SCAN": 4.88, "HISS": 5.04, "r²SCAN": 3.53}, "distance_between_the_minima_u½Å": {"HSE06": 3.77, "DD-r²SCAN": 3.77, "HISS": 4.18, "r²SCAN": 2.32}, "longest_move_of_an_atom_Å": {"HSE06": 0.37, "DD-r²SCAN": 0.37, "HISS": 0.41, "r²SCAN": 0.17}, "part_of_each_relaxation_energy_from_ions_beyond_the_cell_eV": 0.31, "states": [{"charge": -1, "net_spin_μB": 4, "structure_in_HSE06": "One Cr lies 0.52 Å from a 7-fold site of La, with 4 O at 2.01 to 2.55 Å. Of the host's other atoms, these have drawn together: La–O from 3.68 to 3.03 Å.", "relaxation_energy_eV": {"HSE06": 1.47, "DD-r²SCAN": 1.46, "HISS": 1.61, "r²SCAN": 0.99}, "phonon_energy_meV": {"HSE06": 34, "DD-r²SCAN": 32, "HISS": 33, "r²SCAN": 35}, "Huang_Rhys_factor": {"HSE06": 39.0, "DD-r²SCAN": 41.0, "HISS": 44.0, "r²SCAN": 24.0}}, {"charge": -2, "net_spin_μB": 5, "structure_in_HSE06": "One Cr lies 0.70 Å from a 7-fold site of La, with 3 O at 2.03 to 2.57 Å. Of the host's other atoms, these have drawn together: La–O from 3.68 to 2.66 Å.", "relaxation_energy_eV": {"HSE06": 1.07, "DD-r²SCAN": 1.08, "HISS": 1.17, "r²SCAN": 0.79}, "phonon_energy_meV": {"HSE06": 22, "DD-r²SCAN": 22, "HISS": 21, "r²SCAN": 29}, "Huang_Rhys_factor": {"HSE06": 39.0, "DD-r²SCAN": 40.0, "HISS": 46.0, "r²SCAN": 22.0}}], "electron_capture": {"reaction": "Cr_La(-1) + e⁻ → Cr_La(-2)", "centre": "repulsive", "energy_released_eV": {"HSE06": 0.96, "DD-r²SCAN": 1.16, "HISS": 0.85, "r²SCAN": 0.7}, "barrier_rests_on_an_extended_curve_in": "DD-r²SCAN", "barrier_on_the_curves_eV": {"HSE06": 0.0, "DD-r²SCAN": 0.0, "HISS": 0.03, "r²SCAN": 0.0}, "Marcus's_barrier_eV": {"HSE06": 0.02, "DD-r²SCAN": 0.0, "HISS": 0.05, "r²SCAN": 0.01}, "emitted_light_eV": {"DD-r²SCAN": 0.08}, "absorbed_light_that_frees_the_carrier_eV": {"HSE06": 2.43, "DD-r²SCAN": 2.61, "HISS": 2.46, "r²SCAN": 1.68}, "direct_multiphonon_cross_section_at_300_K_cm²": {"HSE06": 1.1e-15, "DD-r²SCAN": 1.2e-15, "HISS": 4.3e-16}, "its_range_among_the_hybrids_in_decades": 0.4, "in_HSE06": {"coupling_eV_per_u½Å": 0.023, "coupling_taken_at": "Cr_La(-2)", "Sommerfeld_factor_at_300_K": 0.052, "coefficient_at_300_K_cm³_per_s": 1.2e-08, "cross_section_cm²": {"150 K": 5.6e-16, "450 K": 1.3e-15}, "its_activation_energy_near_300_K_eV": 0.02}}, "hole_capture": {"reaction": "Cr_La(-2) + h⁺ → Cr_La(-1)", "centre": "attractive", "energy_released_eV": {"HSE06": 4.28, "DD-r²SCAN": 4.88, "HISS": 5.04, "r²SCAN": 3.53}, "barrier_rests_on_an_extended_curve_in": "r²SCAN", "barrier_on_the_curves_eV": {"DD-r²SCAN": "over 2.5", "HISS": "over 2.5"}, "Marcus's_barrier_eV": {"HSE06": 1.79, "DD-r²SCAN": "over 2.5", "HISS": 2.4, "r²SCAN": 1.96}, "emitted_light_eV": {"HSE06": 2.81, "DD-r²SCAN": 3.42, "HISS": 3.44, "r²SCAN": 2.54}, "its_width_at_0_K_eV": {"HSE06": 0.5, "DD-r²SCAN": 0.51, "HISS": 0.5, "r²SCAN": 0.48}, "absorbed_light_that_frees_the_carrier_eV": {"DD-r²SCAN": 5.95}, "doubts_on_the_cross_section": "An attractive centre often captures much faster through its hydrogen-like states.", "direct_multiphonon_cross_section_at_300_K_cm²": {"HSE06": "under 1e-24", "DD-r²SCAN": "under 1e-24", "HISS": "under 1e-24"}, "in_HSE06": {"coupling_eV_per_u½Å": 0.0035, "coupling_taken_at": "Cr_La(-1)", "Sommerfeld_factor_at_300_K": 17.0}}, "agreement_between_methods": {"the_level_lies": {"in the gap's upper half": "HSE06, DD-r²SCAN, HISS and r²SCAN"}, "the_lower_barrier_on_the_curves_is": {"the electron's": "HSE06, DD-r²SCAN, HISS and r²SCAN"}, "the_electron's_capture_is": {"not inverted": "HSE06, HISS and r²SCAN", "inverted": "DD-r²SCAN"}, "the_hole's_capture_is": {"inverted": "HSE06, DD-r²SCAN, HISS and r²SCAN"}, "range_of_λ_among_the_hybrids_as_percent_of_its_mean": 9}, "atoms_in_HSE06": {"orbital_that_takes_the_carrier": "By Löwdin's projections at x = 0.5 and one k-point, which can make like atoms differ, it has 64% on Cr1 (mostly d), and 2% on the half of the atoms that is furthest from the defect.", "bonds_and_near_distances_that_change_most_Å_from_-1_to_-2": ["O3–Cr1 2.015 → 2.566", "La4–O4 3.033 → 2.658", "O4–Cr1 2.548 → 2.857", "La3–O3 2.472 → 2.358", "La3–O8 2.827 → 2.936", "La3–O9 2.875 → 2.977"], "columns": "atom | place at x = 0, in Å from the defect's middle | move to x = 1, in Å | moments at x = 0 and 1, in μB | Bader charges likewise", "nearest_atoms": ["Cr1 | 0.00 0.00 0.00 | 0.33 -0.18 -0.04 | 3.60 4.24 | 1.42 0.90", "O1 | -0.09 -2.00 -0.18 | -0.04 -0.16 -0.02 | 0.04 0.06 | -1.42 -1.43", "O2 | 1.69 1.08 -0.18 | 0.12 0.12 -0.02 | 0.04 0.06 | -1.42 -1.43", "O4 | -0.02 0.02 -2.55 | -0.01 0.01 -0.32 | 0.04 0.04 | -1.41 -1.42", "O5 | 2.16 -1.25 2.07 | 0.00 0.00 0.07 | 0.01 0.04 | -1.46 -1.47", "O6 | -2.28 -1.27 2.13 | 0.00 0.00 0.01 | 0.01 0.01 | -1.45 -1.46", "O7 | -0.05 2.66 2.11 | -0.01 0.01 0.01 | 0.01 0.01 | -1.45 -1.46", "La1 | -0.06 -2.28 -2.65 | -0.01 -0.01 0.02 | 0.02 0.07 | 2.12 2.10", "La2 | 1.96 1.20 -2.64 | 0.01 0.02 0.02 | 0.02 0.07 | 2.12 2.10", "La3 | -2.03 1.16 -2.64 | -0.02 0.02 0.04 | 0.01 0.03 | 2.12 2.11", "O8 | -2.21 -1.21 -4.16 | -0.07 -0.06 -0.03 | 0.00 0.00 | -1.46 -1.46", "O9 | -0.04 2.52 -4.21 | 0.01 0.11 -0.03 | 0.00 0.00 | -1.46 -1.45", "La4 | -0.04 0.05 -5.58 | 0.00 -0.01 0.06 | 0.00 0.01 | 2.13 2.13"]}, "curves_in_HSE06": {"columns": "x | Q in u½Å | the cell's energy in eV above its own minimum, of Cr_La(-1) | of Cr_La(-2). Brackets mark a point that the curve leaves out, as one charge's electrons are changing their state there or before it, and a dash one that wasn't obtained.", "points": ["-0.88 | -3.31 | 2.674 | –", "-0.71 | -2.66 | 1.507 | –", "-0.48 | -1.82 | 0.627 | –", "-0.30 | -1.15 | 0.223 | (1.242)", "0.00 | 0.00 | 0.000 | 0.757", "0.25 | 0.94 | 0.102 | 0.428", "0.50 | 1.88 | 0.357 | 0.193", "0.75 | 2.82 | 0.717 | 0.049", "1.00 | 3.77 | 1.164 | 0.000", "1.42 | 5.36 | 2.113 | 0.156", "1.82 | 6.85 | 3.254 | 0.630", "2.19 | 8.25 | 4.598 | 1.435", "2.55 | 9.59 | (6.230) | 2.643"]}, "host_crystal": {"primitive_cell_Å": ["3.9352 0.0000 0.0000", "-1.9676 3.4080 0.0000", "0.0000 0.0000 6.1270"], "supercell_matrix": [[2, 4, 0], [2, -2, 0], [-1, -2, -2]], "nearest_image_Å": 13.6, "means_over_directions_in_r²SCAN": {"optical_permittivity": 4.45, "static_permittivity": 26.2, "mean_longitudinal_optical_phonon_meV": 64}, "masses_of_one_band_and_valley_in_HSE06": {"electron": {"density_of_states": 1.0, "harmonic_mean": 1.0}, "hole": {"density_of_states": 2.3, "harmonic_mean": 1.9}}}, "notes_on_the_results": {"notes_with_values_in_HSE06_unless_they_name_another_method": ["This Cr_La(-1) lies 0.48 eV above the lowest that was found at that charge, and so is metastable. The level between the two charges' lowest states is at 4.76 eV from the valence band's edge.", "Cr_La(-2) is never the lowest charge (a negative U), by at least 0.02 eV: -1 and -3 are equal at 4.74 eV from the valence band's edge.", "In the search for starts Cr_La(-2) had another spin within 0.1 eV, so its spin is undecided.", "In r²SCAN an atom ended over 0.25 Å from its start, so the values are for another structure than HSE06's."]}, "run_times": ["HSE06 relaxation and search for lower electronic states in our DFT code, 4 runs (120 atoms): 31 to 69 s each on one H100.", "HSE06 in our DFT code: both charges' relaxations, the points of both curves, and the searches for lower electronic states (120 atoms): 363 s on one H100.", "HSE06 relaxation of the perfect supercell, and band edges in the primitive cell, in our DFT code (120 atoms): 19 s on one H200.", "HSE06 electron–phonon couplings with the band edges in our DFT code (120 atoms): 266 s on one H100.", "DD-r²SCAN in our DFT code: both charges' relaxations, the points of both curves, and the searches for lower electronic states (120 atoms): 423 s on one H100.", "DD-r²SCAN relaxation of the perfect supercell, and band edges in the primitive cell, in our DFT code (120 atoms): 19 s on one H200.", "HISS in our DFT code: both charges' relaxations, the points of both curves, and the searches for lower electronic states (120 atoms): 382 s on one H100.", "HISS relaxation of the perfect supercell, and band edges in the primitive cell, in our DFT code (120 atoms): 31 s on one H200.", "r²SCAN in our DFT code: both charges' relaxations, the points of both curves, and the searches for lower electronic states (120 atoms): 2,101 s on 32 vCPUs (AMD EPYC 9755).", "r²SCAN relaxation of the perfect supercell, and band edges in the primitive cell, in our DFT code (120 atoms): 18 s on 32 vCPUs (AMD EPYC)."]}